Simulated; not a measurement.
{"formula": "ScZrC", "space_group": "P2_1/c", "property": "optical response and colour of a metal", "method": {"name": "r²SCAN", "program": "dft", "known_error": "In our tests on 21 metals, its reflectance near 633 nm missed the measured one by 4 percentage points in the median, but by 19 to 28 in copper, TiN and AuAl₂, and in an earlier test by 38 in VN."}, "notes": ["The spectrum is that of independent particles, without local fields or spin–orbit coupling. The free electrons' damping isn't calculated, but taken as 0.1 eV. The transitions between bands are smeared by 0.1 eV, and their lifetimes, which would smooth peaks and dips, are left out.", "A reflectance is a flat surface's at normal incidence, and the colour is that of its mirror reflection in daylight. They and ε are means over polarisations. The film is free-standing and has that mean ε, and the sunlight is AM1.5G. The sphere is far smaller than the wavelength, and a value for a range is a mean over photon energy. The dip is the lowest clear local minimum from 390 to 750 nm, and its place is only rough.", "The lowest plasmon is taken as the first energy at which ε₁ rises through zero with an ε₂ under 2, or under 5 if that zero is sharp. The strongest peak of energy loss can lie far higher. Over 8 eV ε₁ often grazes zero, so the plasmon can be many eV wide, and another zero could have counted. Its energy hasn't been tested against measurement."], "values": {"unscreened_plasma_energy_of_free_electrons_eV": 2.77, "least_unscreened_plasma_energy_over_polarisations_eV": 1.73, "polarisation_of_plasmon_and_onset": "in the direction in which the crystal conducts best", "lowest_plasmon_eV": 15.4, "interband_onset_eV": null, "reflectance_percent": {"450 nm": 30, "550 nm": 35, "633 nm": 39, "650 nm": 41}, "permittivity_at_633_nm": {"ε1": 0.95, "ε2": 9.2}, "dip_in_reflectance": {"wavelength_nm": 430, "reflectance_percent": 29}, "interband_ε2": {"0.5 eV": 38, "0.75 eV": 24, "1 eV": 26, "1.25 eV": 19, "1.5 eV": 17, "2 eV": 9.1, "3 eV": 6.9, "5 eV": 7.6}, "colour_CIELAB": {"L*": 66, "a*": 2, "b*": 7, "C*": 7}, "sunlight_absorbed_by_an_opaque_piece_percent": 53, "daylight_through_a_10_nm_film_percent": 46, "width_of_hyperbolic_range_eV": 0.0, "absorption_of_a_small_sphere_in_water_um2_per_um3": {"400 to 700 nm": 20, "700 to 1350 nm": 7.9}, "mean_interband_ε2_from_800_to_2500_nm": 23}, "structure": {"cell": {"a": 5.769, "b": 6.664, "c": 5.775, "beta": 109.44}, "sites": [["Sc", "4e", 0.2318, 0.1235, 0.4996], ["Zr", "4e", 0.2266, 0.6272, 0.4853], ["C", "4e", 0.0042, 0.6241, 0.7437]], "relaxed_in": "r²SCAN", "starting_structure": "a calculated one from the Alexandria database"}, "ground_state": {"method": "r²SCAN", "program": "dft", "energy_above_hull_meV_per_atom": 50, "magnetic_order": "none"}, "notes_on_the_results": {"notes": ["The free electrons' plasma energy is 2.77 eV (3.2 at 3° from c, 3.1 along b and 1.7 nearly perpendicular to the bc plane). The plasmon is given for light polarised in the direction in which the crystal conducts best. That polarisation's ε₁ first rises through zero at 2.00 eV, but with an ε₂ of 7.7 that is too damped to count as a plasmon. The lowest zero that is sharp, or has little loss, is the plasmon at 15.40 eV.", "Up to 8 eV, the mean ε₂ of the transitions between bands has a local peak of 9.5 at 4.0 eV. For light polarised in the direction in which the crystal conducts best, the ε₂ of the transitions between bands is already over 1 at 0.3 eV, the lowest energy that is looked at, so no onset is given. A clear window, in which it stays under 1 just above the plasmon, is looked for only where the plasmon lies under 5 eV.", "At 633 nm, by axis, ε is −0.52 + 7.9i at 9° from c, 0.30 + 6.6i along b and 3.1 + 13i nearly perpendicular to the bc plane. Depending on the polarisation, the reflectance runs from 34 to 43%, a contrast of 9 points.", "The absorption of a small sphere of it in water has no strong, clear peak between 0.5 and 5 eV, but rises to 47 μm² per μm³ by 5 eV. The sphere's plasmon needs ε₁ near −3.5 and a small ε₂.", "From 0.38 eV to 1.99 eV, ε₁ is negative for one polarisation and positive for another, and that is the widest of several such stretches. But to count as hyperbolic it has to be larger in size than ε₂ in both, and no such range is 0.05 eV wide. Within that stretch it comes nearest at 0.58 eV, where ε is −24 + 40i at 7° from c and 10 + 18i nearly perpendicular to the bc plane."]}, "run_times": {"this_property": ["r²SCAN single point with independent-particle optics (12 atoms, 300 k-points, 150-point k-mesh for the optics, 157 bands, k·p interpolation between the k-points): 29 s on 16 vCPUs (AMD EPYC)."]}}